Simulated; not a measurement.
{"series": "Core levels after adsorption of ammonia and the primary amines, RNH2, on hydroxylated anatase TiO₂(001), with 4.7 terminal OH per nm²", "what_changes": "the group R", "about": "These values are gathered from the members' own records, and the series may have further members that aren't given here. A pair of members is compared in the methods that have both. The methods disagree on it if two put it in opposite orders, each by more than any stated margin, and it's otherwise too close to tell if one is within that margin. Signs are counted likewise. A percentage is null where the mean size is within the margin. Agreement between methods doesn't show that they're right.", "quantities": [{"quantity": "N 1s binding energy from the clean face's vacuum level, in eV", "methods_and_checks": ["Plane-wave PAW DFT in VASP 6.6.1, as the difference of total energies with and without a core hole, corrected on a surface for the hole's periodic images. Each functional takes the same structure, which r²SCAN+rVV10 in our DFT code relaxed, mostly from a learned potential's proposal. Each element's binding energies are tied to one measured line, so the functionals' agreement on their size shows little, and it's their changes between members that test them. The runs have a frozen core, and on our test molecules r²SCAN's 2p shifts of Al, Si, P and S were on average 6 to 7% larger than all-electron PySCF's, by up to 0.6 eV, and some metals' were off by as large a share or more. A small shift whose initial- and final-state parts nearly cancel can be off by a larger one. A member with unlike atoms of an element gives the sort that its note names. Unless the quantity names an element, that atom can be of another element from one member to the next, as the one that binds comes first. Outside metals each face has its own zero, its vacuum level, so a change of binding energy between faces includes that of their potentials, and spectra wouldn't show it as it stands. Members can differ in their site and coverage, and their own records have the known errors."], "members": [{"member": "NH3", "note": "1s of N in NH3, bonded to 3 H, and to Ti of the surface", "r²SCAN": 405.87, "HSE06": 405.99, "PBEsol": 405.76}, {"member": "BuNH2", "note": "1s of N in BuNH2, bonded to 2 H and C, and to Ti of the surface", "r²SCAN": 405.31, "HSE06": 405.42, "PBEsol": 405.28}, {"member": "aniline", "note": "1s of N in aniline, bonded to 2 H and C, and to Ti of the surface", "r²SCAN": 405.66, "HSE06": 405.75, "PBEsol": 405.61}], "agreement": {"margin": 0.1, "all methods": {"on_each_member's_sign": {"agree": 3, "disagree": 0}, "on_each_pair's_order": {"agree": 3, "disagree": 0}}, "HSE06 against r²SCAN": {"on_each_member's_sign": {"agree": 3, "disagree": 0}, "on_each_pair's_order": {"agree": 3, "disagree": 0}, "mean_difference": 0.107, "mean_absolute_difference_as_percent_of_the_mean_size": 0.0, "mean_absolute_difference_in_changes_between_members_as_percent_of_their_mean_size": 5.4}, "PBEsol against r²SCAN": {"on_each_member's_sign": {"agree": 3, "disagree": 0}, "on_each_pair's_order": {"agree": 3, "disagree": 0}, "mean_difference": -0.0633, "mean_absolute_difference_as_percent_of_the_mean_size": 0.0, "mean_absolute_difference_in_changes_between_members_as_percent_of_their_mean_size": 14.3}}}, {"quantity": "shift of the named atom's line from the free molecule's, in eV", "methods_and_checks": ["Plane-wave PAW DFT in VASP 6.6.1, as the difference of total energies with and without a core hole, corrected on a surface for the hole's periodic images. Each functional takes the same structure, which r²SCAN+rVV10 in our DFT code relaxed, mostly from a learned potential's proposal. Each element's binding energies are tied to one measured line, so the functionals' agreement on their size shows little, and it's their changes between members that test them. The runs have a frozen core, and on our test molecules r²SCAN's 2p shifts of Al, Si, P and S were on average 6 to 7% larger than all-electron PySCF's, by up to 0.6 eV, and some metals' were off by as large a share or more. A small shift whose initial- and final-state parts nearly cancel can be off by a larger one. A member with unlike atoms of an element gives the sort that its note names. Unless the quantity names an element, that atom can be of another element from one member to the next, as the one that binds comes first. Outside metals each face has its own zero, its vacuum level, so a change of binding energy between faces includes that of their potentials, and spectra wouldn't show it as it stands. Members can differ in their site and coverage, and their own records have the known errors."], "members": [{"member": "NH3", "note": "1s of N in NH3, bonded to 3 H, and to Ti of the surface; counted from free NH3's N bonded to 3 H", "r²SCAN": 0.35, "HSE06": 0.47, "PBEsol": 0.24}, {"member": "BuNH2", "note": "1s of N in BuNH2, bonded to 2 H and C, and to Ti of the surface; counted from free BuNH2's N bonded to 2 H and C", "r²SCAN": 0.56, "HSE06": 0.63, "PBEsol": 0.49}, {"member": "aniline", "note": "1s of N in aniline, bonded to 2 H and C, and to Ti of the surface; counted from free aniline's N bonded to 2 H and C", "r²SCAN": 0.37, "HSE06": 0.48, "PBEsol": 0.3}], "agreement": {"margin": 0.1, "all methods": {"on_each_member's_sign": {"agree": 3, "disagree": 0}, "on_each_pair's_order": {"agree": 2, "disagree": 0, "too_close_to_tell": 1}}, "HSE06 against r²SCAN": {"on_each_member's_sign": {"agree": 3, "disagree": 0}, "on_each_pair's_order": {"agree": 2, "disagree": 0, "too_close_to_tell": 1}, "mean_difference": 0.1, "mean_absolute_difference_as_percent_of_the_mean_size": 23.4, "mean_absolute_difference_in_changes_between_members_as_percent_of_their_mean_size": 23.8}, "PBEsol against r²SCAN": {"on_each_member's_sign": {"agree": 3, "disagree": 0}, "on_each_pair's_order": {"agree": 2, "disagree": 0, "too_close_to_tell": 1}, "mean_difference": -0.0833, "mean_absolute_difference_as_percent_of_the_mean_size": 19.5, "mean_absolute_difference_in_changes_between_members_as_percent_of_their_mean_size": 19.0}}}, {"quantity": "shift from the substrate's own line, of a surface atom that the species has changed, in eV", "methods_and_checks": ["Plane-wave PAW DFT in VASP 6.6.1, as the difference of total energies with and without a core hole, corrected on a surface for the hole's periodic images. Each functional takes the same structure, which r²SCAN+rVV10 in our DFT code relaxed, mostly from a learned potential's proposal. Each element's binding energies are tied to one measured line, so the functionals' agreement on their size shows little, and it's their changes between members that test them. The runs have a frozen core, and on our test molecules r²SCAN's 2p shifts of Al, Si, P and S were on average 6 to 7% larger than all-electron PySCF's, by up to 0.6 eV, and some metals' were off by as large a share or more. A small shift whose initial- and final-state parts nearly cancel can be off by a larger one. A member with unlike atoms of an element gives the sort that its note names. Unless the quantity names an element, that atom can be of another element from one member to the next, as the one that binds comes first. Outside metals each face has its own zero, its vacuum level, so a change of binding energy between faces includes that of their potentials, and spectra wouldn't show it as it stands. Members can differ in their site and coverage, and their own records have the known errors."], "members": [{"member": "NH3", "note": "2p3/2 of surface Ti bonded to 5 O, and to N of the species", "r²SCAN": -0.06, "HSE06": -0.13, "PBEsol": -0.03}, {"member": "BuNH2", "note": "2p3/2 of surface Ti bonded to 5 O, and to N of the species", "r²SCAN": -0.15, "HSE06": -0.22, "PBEsol": -0.12}, {"member": "aniline", "note": "2p3/2 of surface Ti bonded to 5 O, and to N of the species; its own record has a doubt. Its energy was slow to settle, probably as electrons drifted into a level that the hole pulls down, so every functional's value may include some or all of that transfer.", "HSE06": -0.31, "PBEsol": -0.18}]}, {"quantity": "C 1s binding energy from the clean face's vacuum level, in eV", "methods_and_checks": ["Plane-wave PAW DFT in VASP 6.6.1, as the difference of total energies with and without a core hole, corrected on a surface for the hole's periodic images. Each functional takes the same structure, which r²SCAN+rVV10 in our DFT code relaxed, mostly from a learned potential's proposal. Each element's binding energies are tied to one measured line, so the functionals' agreement on their size shows little, and it's their changes between members that test them. The runs have a frozen core, and on our test molecules r²SCAN's 2p shifts of Al, Si, P and S were on average 6 to 7% larger than all-electron PySCF's, by up to 0.6 eV, and some metals' were off by as large a share or more. A small shift whose initial- and final-state parts nearly cancel can be off by a larger one. A member with unlike atoms of an element gives the sort that its note names. Unless the quantity names an element, that atom can be of another element from one member to the next, as the one that binds comes first. Outside metals each face has its own zero, its vacuum level, so a change of binding energy between faces includes that of their potentials, and spectra wouldn't show it as it stands. Members can differ in their site and coverage, and their own records have the known errors."], "members": [{"member": "BuNH2", "note": "1s of C in BuNH2, bonded to 2 H, N and C", "r²SCAN": 291.42, "HSE06": 291.5, "PBEsol": 291.38}, {"member": "aniline", "note": "1s of C in aniline, bonded to 2 C and N", "r²SCAN": 291.31, "HSE06": 291.39, "PBEsol": 291.31}], "agreement": {"margin": 0.1, "all methods": {"on_each_member's_sign": {"agree": 2, "disagree": 0}, "on_each_pair's_order": {"agree": 0, "disagree": 0, "too_close_to_tell": 1}}, "HSE06 against r²SCAN": {"on_each_member's_sign": {"agree": 2, "disagree": 0}, "on_each_pair's_order": {"agree": 1, "disagree": 0}, "mean_difference": 0.08, "mean_absolute_difference_as_percent_of_the_mean_size": 0.0, "mean_absolute_difference_in_changes_between_members_as_percent_of_their_mean_size": 0.0}, "PBEsol against r²SCAN": {"on_each_member's_sign": {"agree": 2, "disagree": 0}, "on_each_pair's_order": {"agree": 0, "disagree": 0, "too_close_to_tell": 1}, "mean_difference": -0.02, "mean_absolute_difference_as_percent_of_the_mean_size": 0.0, "mean_absolute_difference_in_changes_between_members_as_percent_of_their_mean_size": 36.4}}}]}